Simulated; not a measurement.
{"formula": "Cs3Co(NO2)6", "space_group": "Fm-3", "property": "surface energy and band edges", "of": {"face": "(1 0 0)", "termination": "half a plane of Cs, with 2 O at 0.24 Å beneath it as cut"}, "method": {"name": "r²SCAN+U (U = 2.3 eV on Co) on a slab, with HSE06 for the band edges that are marked so", "program": "dft", "known_error": "In our tests on ten faces, ionisation energies were on average 0.4 eV off in HSE06 and 0.8 in r²SCAN, and up to 1.1 and 1.7 too low (MgO), and seven faces' affinities 0.3 and 0.4 eV off on average, and up to 0.9 and 1.2; the surface energy is untested. No slab in those tests had a U."}, "notes": ["The band edges are the crystal's own, and leave out the face's states in the gap.", "The cut leaves half of one plane on each side, and a face that ends in a whole plane can have very different values.", "The cut breaks 25.4 Cs–O (3.23 to 3.31 Å) bonds per nm², for the two new faces together.", "With a U, the d or f electrons at a face may have several states, and no other was sought.", "The slab is bare and stoichiometric. A learned potential (PET-OMat) chose its cut and starting positions, from which r²SCAN+U relaxed it, with its middle held. A reconstruction may have been missed.", "The remaining notes are on the crystal's structure and ground state.", "In a compound of low-spin Fe, Co or Ni without moments, the gap in r²SCAN+U can be too wide as well as too narrow."], "caution": "Some of these results are doubtful; see the notes after them.", "values": {"surface_energy_J_per_m2": 0.22, "ionisation_energy_eV": 5.65, "electron_affinity_eV": 2.44, "ionisation_energy_hse06_eV": 6.55, "electron_affinity_hse06_eV": 2.02, "gap_at_face_eV": 3.08, "filled_surface_states_above_valence_top_eV": 0.12, "tensile_surface_stress_averaged_over_directions_N_per_m": 0.1, "outer_atoms_move_out_from_slab_middle_A": {"Cs": -0.34}}, "structure": {"cell": {"a": 11.222}, "sites": [["Cs", "4a", 0, 0, 0], ["Cs", "8c", 0.25, 0.25, 0.25], ["Co", "4b", 0.5, 0.5, 0.5], ["N", "24e", 0.3262, 0, 0], ["O", "48h", 0, 0.0953, 0.2712]], "relaxed_in": "r²SCAN+U (U = 2.3 eV on Co)", "starting_structure": "a calculated one from the Materials Cloud three-dimensional crystals database, as copied in the data set Massive Atomic Diversity", "slab": {"atoms": 66, "thickness_A": 16.8, "surface_cell": {"a": 7.94, "b": 7.94, "gamma": 90.0}}}, "ground_state": {"method": "r²SCAN+U", "program": "dft", "energy_above_hull_meV_per_atom": 93, "magnetic_order": "none"}, "notes_on_the_results": {"notes": ["Those differ slightly, which adds to the error of any difference between the runs, and can by itself fail a check.", "The band edges in HSE06 rest on its gap for the crystal, of 4.53 eV. If this gap lies between the filled and the empty d levels of Co, HSE06 may overstate it, since in pyrite it sets such levels over 1 eV farther apart than GW does (Zhang and Jiang, 2021, Front. Chem. 9, 747972)."]}, "run_times": {"this_property": ["The learned potential PET-OMat, first guess at the structure, which DFT may not use (22 atoms): 12 s on 4 vCPUs (AMD EPYC).", "The learned potential PET-OMat, screening and relaxations of candidate slabs, 4 runs: from 3.7 min (at most 128 atoms, 1 face) to 8.4 min (at most 128 atoms, 8 faces) on 16 vCPUs, summing to 25 min.", "r²SCAN+U relaxation in a fixed cell, 6 runs (cell with vacuum): from 29 s (66 atoms, 9 k-points, 5 steps) to 82 s (132 atoms, 6 k-points, 5 steps) on 16 vCPUs, summing to 5.5 min.", "r²SCAN+U single point, 10 runs: from 12 s (44 atoms, 24 k-points) to 58 s (22 atoms, 539 k-points) on 16 vCPUs, summing to 4.9 min.", "r²SCAN+U single point, 4 runs: from 18 s (22 atoms, 45 k-points) to 38 s (44 atoms, 4 k-points, cell with vacuum) on 4 vCPUs (Intel Xeon), summing to 96 s.", "r²SCAN+U single point with band energies, 3 runs (cell with vacuum): from 47 s (66 atoms, 9 k-points, bands at 20 k-points) to 2.1 min (132 atoms, 6 k-points, bands at 17 k-points) on 16 vCPUs (AMD EPYC), summing to 4.3 min.", "r²SCAN+U single point with band energies, 2 runs (22 atoms, bands at 1 k-point): 7 s (16 k-points) and 8 s (3×3×3 k-mesh) on 4 vCPUs (Intel Xeon).", "HSE06 single point with band energies (22 atoms, 16 k-points, bands at 1 k-point): 8 s on 16 vCPUs (Intel Xeon).", "HSE06 single point, 3 runs (cell with vacuum): from 84 s (88 atoms, 2 k-points) to 2.0 min (44 atoms, 4 k-points) on 16 vCPUs, summing to 4.8 min.", "r²SCAN+U single point, 2 runs (66 atoms, cell with vacuum): 4.5 min (9 k-points) and 4.9 min (49 k-points) on 16 vCPUs (AMD EPYC).", "Together these used 15 vCPU-hours.", "These runs were for 4 cuts of its faces together."]}}